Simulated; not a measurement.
{"formula": "Cs3Sr(AsO4)2", "space_group": "C2/m", "property": "effective masses", "method": {"name": "r²SCAN without spin–orbit coupling or phonons, as the bare bands' conductivity masses, averaged over each edge's carriers at 300 K", "program": "The DFT code and BoltzTraP2 26.3.1"}, "notes": ["A carrier's mass is the harmonic mean over directions.", "The distance to the next band is the least at one k-point, among the states within 0.1 eV of the edge.", "A density-of-states mass is that of one band with both spins which would hold as many carriers.", "The moments are held in their order, which a real crystal may have lost at 300 K. Another order, even of nearly the same energy, can halve or double a heavy mass.", "Coordinates of k are in the reciprocal axes of the conventional cell.", "The remaining notes are on the crystal's structure and ground state.", "Where the moments lie on non-metals, the gap in r²SCAN can be far narrower than a hybrid functional's.", "r²SCAN can choose the wrong magnetic order, or give one to a crystal that really has none."], "caution": "Some of these results are doubtful; see the notes after them.", "values": {"electron_mass_mₑ": 5.1, "electron_masses_by_direction_mₑ": {"at 2° from [101]": 1.9, "along b": 26, "at 19° from [10−1]": 29}, "electron_density_of_states_mass_mₑ": 4.6, "effective_density_of_conduction_states_at_300_K_per_cm3": 2.5e+20, "conduction_bottom_at": "zone-boundary point k = (1, 0, −0.5)", "distance_to_the_next_conduction_band_of_its_spin_eV": 3.93, "distance_to_the_conduction_bottom_of_the_other_spin_eV": 3.71, "hole_mass_mₑ": 7.0, "hole_masses_by_direction_mₑ": {"at 19° from [101]": 3.6, "at 2° from [10−1]": 12, "along b": 15}, "hole_density_of_states_mass_mₑ": 5.9, "effective_density_of_valence_states_at_300_K_per_cm3": 3.6e+20, "valence_top_at": "Γ", "distance_to_the_next_valence_band_of_its_spin_eV": 0.0, "distance_to_the_valence_top_of_the_other_spin_eV": 0.12}, "structure": {"cell": {"a": 10.924, "b": 6.268, "c": 8.136, "beta": 98.79}, "sites": [["Cs", "2a", 0, 0, 0], ["Cs", "4i", 0.32, 0, 0.2985], ["Sr", "2c", 0, 0, 0.5], ["As", "4i", 0.3576, 0, 0.747], ["O", "4i", 0.2014, 0, 0.7023], ["O", "4i", 0.3897, 0, 0.9614], ["O", "8j", 0.0826, 0.2788, 0.3287]], "relaxed_in": "r²SCAN", "starting_structure": "a calculated one from the Alexandria database"}, "ground_state": {"method": "r²SCAN", "program": "dft", "energy_above_hull_meV_per_atom": 55, "magnetic_order": "ferromagnetic", "kind_of_order_is_decided_in_this_method": false}, "notes_on_the_results": {"notes": ["The gap of these bands, 1.19 eV, is well under HSE06's, 2.17, so their edges may be other states than the real ones, or have other shapes.", "The remaining notes are on the crystal's structure and ground state.", "The crystal's relaxation began in space group P-3m1 with 14 atoms in the primitive cell, and didn't keep that symmetry.", "The magnetic order is undecided, since the lowest states are too close to rank with confidence.", "The gap depends on the order: in r²SCAN and on the same k-points, another state, with opposed spins and no net moment, has a gap that is 0.11 eV wider."], "on_the_method": {"known_error": "We have no test on magnets or on bands as narrow as its electrons' and holes', whose masses depend strongly on the functional, and whose real carriers often hop as small polarons."}}, "run_times": {"this_property": ["r²SCAN single point with band energies, 6 runs (14 atoms, 144 k-points, spin-polarised): from 14 s (bands at 1 k-point) to 58 s (bands at 320 k-points) on 16 vCPUs (Intel Xeon), summing to 3.8 min.", "BoltzTraP2, band interpolation and Boltzmann transport (14 atoms, 13 bands, 450 irreducible k-points): 10 s on 4 vCPUs (AMD EPYC).", "Together these used 62 vCPU-minutes."]}}